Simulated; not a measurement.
{"material": "R-3m Pt₃Te₄(0001) on Pnma TiSi(210)", "family": "joints between two conductors", "design": {"substrate": "TiSi", "film": "Pt3Te4", "fit": 1}, "method": "One abrupt interface between two stoichiometric slabs in vacuum, at 0 K, with the film strained to the substrate. Indices are on the axes of each space group's standard setting. Each crystal was relaxed beforehand in r²SCAN+rVV10 in VASP. The learned potential PET-MAD ranked its faces and endings, and with D3 chose the arrangement, and but for magnetic metals and some other magnets set the film's thinning and inner displacements and each slab's far face, which DFT holds as they are. r²SCAN+rVV10 in our DFT code (PAW, 480 eV, dipole correction) relaxed up to 6 Å on each side of the interface, and the same atoms of each slab alone, for up to three pairs of endings. The values are those of the pair with the highest work of separation less the cost of its two cuts, which is the potential's less what the bare slabs gain in DFT.", "check_against_measurements": {"summary": "The works were compared with published values for 30 pairs. The 6 pairs of solid elements, whose values rest on estimated surface energies, were 0.27 J/m² off (root mean square), but the 24 of a metal on a carbide, nitride or boride, mostly measured as liquid drops and then raised by 28% (the median by which the solid metals' calculated surface energies exceed their liquids' measured surface tensions), were 1.3 J/m² too high on average, and their differences hardly beat predicting none (1.15 against 1.26 J/m²). The work functions of 41 faces, nearly all of elements, were 0.31 eV off, and 0.11 eV too low on average. Works between other compounds, and the distance, are unchecked. About a fifth of the library was added after this comparison: most of its magnets, ordered alloys and semimetals, every crystal of over 24 atoms, and those with Pr, Nd or a noble gas.", "properties": {"work of separation": {"bar": "missed, with an error in a change of 1.18 J/m², against a bar of 0.45 and 1.44 for predicting no change", "least_change_taken_as_resolved": "1.45 J/m²"}, "contact potential": {"bar": "missed, with an error in a change of 0.41 eV, against a bar of 0.30 and 0.82 for predicting no change", "least_change_taken_as_resolved": "0.45 eV"}}}, "warnings": ["Nothing tests how far the two crystals would react in time, or whether this interface could be grown. Other faces, endings or oxygen contents can give very different values."], "substrate": {"formula": "TiSi", "space_group": "Pnma", "lattice_lengths_A": [6.5, 3.627, 4.988], "face": "(210)", "cells_in_the_ending": 1, "outer_planes_before_relaxing": "Ti₂Si₂, Ti₂Si₂ at 0.7 Å, Ti₂Si₂ at 2.5 Å", "on_the_relaxed_bare_face": "each element's outermost atom lies at a depth of 0.0 Å for Si and 0.4 Å for Ti", "bare_work_function_eV": 4.48}, "film": {"formula": "Pt3Te4", "space_group": "R-3m", "lattice_lengths_A": [3.997, 3.997, 36.232], "face": "(0001)", "cells_in_the_ending": 1, "outer_planes_before_relaxing": "Te, Pt at 1.2 Å, Pt at 2.7 Å", "on_the_relaxed_bare_face": "each element's outermost atom lies at a depth of 0.0 Å for Te and 1.1 Å for Pt", "note": "The lattice lengths are the unstrained crystal's, and the bare levels the strained film's.", "bare_work_function_eV": 4.82}, "fit": "10 cells of Pt₃Te₄(0001) on 3 of TiSi(210), with [41-50] along [1-21], in 145.8 Å² and 190 atoms; the film is strained by +5.0% and +0.3% in the plane and −3.2% along its normal", "values": {"work_of_separation_J_per_m2": 1.1, "shortest_distance_across_A": 2.62, "contact_potential_eV": 0.34}, "standard_errors": {}, "definitions": {"work_of_separation_J_per_m2": "The energy to part the interface into two relaxed slabs, with the film still strained.", "shortest_distance_across_A": "The shortest distance between an atom of the substrate and one of the film.", "contact_potential_eV": "The film's work function less the substrate's, on the bare faces that join."}, "search": ["the learned potential PET-MAD, with D3's dispersion, relaxed 32 placings of 2 pairs of endings, and has a work of separation of 1.35 J/m² for this one", "TiSi ends, before relaxing and in one cell of its face, in Ti₂Si₂, Ti₂Si₂ at 0.7 Å, Ti₂Si₂ at 2.5 Å", "Pt₃Te₄ ends, before relaxing and in one cell of its face, in Te, Pt at 1.2 Å, Pt at 2.7 Å"], "other_endings": ["in the same DFT with Pt₃Te₄ ending in Te, Pt at 1.4 Å, Te at 2.8 Å, which ranks 0.17 J/m² behind: contact potential +0.23 eV and work of separation 0.94 J/m², with a bare work function of 4.71 eV for Pt₃Te₄ and Te–Si nearest across (its joined cell's furthest atom, of Te, moved 0.29 Å)"], "bonding": "shortest distance across 2.62 Å (Te–Si, the film's atom first); contacts within 1.17 times their covalent radii and 0.7 Å of both atoms' shortest: Te–Si 2.1 per nm² at 2.62–2.91 Å, Te–Ti 8.9 per nm² at 2.72–3.39 Å, Pt–Ti 0.7 per nm² at 3.20 Å", "structure": {"cell_A": [[4.988, 9.74, 0.0], [-9.976, 9.74, 0.0], [0.0, 0.0, 35.84]], "symbols": "Si Si Ti Ti Ti Ti Si Si Si Si Ti Ti Ti Ti Si Si Si Si Ti Ti Ti Ti Si Si Si Si Ti Ti Ti Ti Si Si Si Si Ti Ti Ti Ti Si Si Si Si Ti Ti Ti Ti Si Si Si Si Ti Ti Ti Ti Si Si Si Si Ti Ti Ti Ti Si Si Si Si Ti Ti Ti Ti Si Si Si Si Ti Ti Ti Ti Si Si Si Si Ti Ti Ti Ti Si Si Si Si Ti Ti Ti Ti Si Si Si Si Ti Ti Ti Ti Si Si Si Si Ti Ti Ti Ti Si Si Si Si Ti Ti Ti Ti Si Si Te Pt Te Te Pt Pt Te Te Pt Te Te Pt Pt Te Te Pt Te Te Pt Pt Te Te Pt Te Te Pt Pt Te Te Pt Te Te Pt Pt Te Te Pt Te Te Pt Pt Te Te Pt Te Te Pt Pt Te Te Pt Te Te Pt Pt Te Te Pt Te Te Pt Pt Te Te Pt Te Te Pt Pt Te", "substrate_atoms": 120, "positions_from_the_learned_potential_A": [[-3.23, 16.28, 6.96], [-4.25, 11.41, 6.96], [-4.38, 18.64, 7.39], [-3.11, 13.77, 7.4], [-5.64, 6.01, 7.81], [-1.85, 10.88, 7.81], [-6.82, 8.3, 7.67], [-0.66, 13.17, 7.67], [-8.14, 9.21, 9.54], [-4.33, 14.08, 9.54], [-4.33, 11.52, 9.62], [-3.15, 16.39, 9.62], [-5.6, 8.62, 10.14], [-1.88, 13.49, 10.14], [-1.75, 10.94, 10.32], [-5.74, 6.07, 10.32], [-3.22, 11.86, 11.93], [-4.27, 16.73, 11.93], [-4.35, 14.16, 12.08], [-8.12, 9.29, 12.08], [-0.64, 11.29, 12.57], [-1.85, 16.16, 12.57], [-1.78, 13.59, 12.69], [-5.7, 8.72, 12.69], [-3.21, 14.52, 14.34], [-9.25, 9.64, 14.33], [-4.36, 16.83, 14.48], [-3.13, 11.96, 14.5], [-0.64, 13.93, 14.95], [-6.84, 9.06, 14.95], [-1.78, 16.25, 15.15], [-0.7, 11.37, 15.12], [-3.21, 17.21, 16.86], [-4.3, 12.33, 16.89], [-4.33, 9.77, 16.9], [-3.16, 14.64, 16.85], [-5.62, 6.9, 17.45], [-1.87, 11.78, 17.31], [-6.73, 9.2, 17.54], [-0.72, 14.15, 17.53], [1.76, 6.54, 6.96], [0.74, 1.67, 6.96], [0.61, 8.9, 7.39], [1.88, 4.03, 7.4], [-5.64, 15.75, 7.81], [-6.84, 10.88, 7.81], [3.16, 8.3, 7.67], [-5.65, 13.17, 7.67], [1.83, 9.21, 9.54], [0.66, 4.34, 9.54], [0.65, 1.78, 9.62], [1.84, 6.65, 9.62], [4.37, 8.62, 10.14], [-6.87, 13.49, 10.14], [-6.73, 10.94, 10.32], [-5.74, 15.81, 10.32], [-8.2, 11.86, 11.93], [0.72, 6.99, 11.93], [0.64, 4.42, 12.08], [1.85, 9.29, 12.08], [-5.63, 11.29, 12.57], [3.13, 6.42, 12.57], [-6.76, 13.59, 12.69], [4.27, 8.72, 12.69], [1.76, 4.77, 14.35], [0.72, 9.64, 14.35], [0.62, 7.08, 14.49], [-8.11, 11.96, 14.49], [-5.62, 13.93, 14.96], [3.14, 9.05, 14.95], [3.17, 6.49, 15.11], [-5.69, 11.38, 15.14], [1.79, 7.44, 16.88], [0.67, 2.57, 16.86], [-9.32, 9.76, 16.85], [1.79, 4.88, 16.9], [-5.63, 16.67, 17.27], [-6.88, 11.7, 17.36], [3.2, 9.26, 17.54], [-5.75, 14.15, 17.56], [-3.23, 6.54, 6.96], [0.74, 11.41, 6.96], [-4.38, 8.9, 7.39], [-3.11, 4.03, 7.4], [-0.65, 6.01, 7.81], [3.14, 10.88, 7.81], [-1.83, 8.3, 7.67], [-0.66, 3.43, 7.67], [-3.16, 9.21, 9.54], [-4.33, 4.34, 9.54], [0.65, 11.52, 9.62], [-3.15, 6.65, 9.62], [-0.62, 8.62, 10.14], [-1.88, 3.75, 10.14], [3.24, 10.94, 10.32], [-0.75, 6.07, 10.32], [1.77, 11.86, 11.93], [-4.27, 6.99, 11.93], [-4.35, 4.42, 12.08], [-3.13, 9.29, 12.08], [-0.64, 1.55, 12.57], [-1.85, 6.42, 12.57], [-1.78, 3.86, 12.69], [-0.72, 8.72, 12.69], [-3.22, 4.78, 14.36], [-4.26, 9.65, 14.35], [-4.35, 7.09, 14.5], [1.85, 11.96, 14.47], [-0.64, 4.19, 14.95], [-1.85, 9.05, 14.95], [-1.78, 6.5, 15.18], [-0.69, 1.63, 15.08], [-3.19, 7.48, 16.87], [0.69, 12.32, 16.88], [0.63, 9.72, 16.89], [-3.17, 4.91, 16.91], [-0.65, 6.85, 17.51], [-1.89, 1.98, 17.22], [-1.81, 9.25, 17.52], [-0.8, 4.28, 17.53], [0.71, 4.93, 28.88], [-1.59, 4.27, 27.54], [-0.9, 6.54, 26.21], [0.79, 4.9, 23.51], [-1.48, 4.29, 22.3], [0.25, 2.65, 21.01], [1.04, 4.87, 19.69], [-0.29, 8.82, 28.88], [-2.59, 8.16, 27.54], [-1.89, 10.44, 26.21], [-0.24, 8.79, 23.5], [-2.46, 8.09, 22.25], [-0.76, 6.52, 20.71], [0.07, 8.86, 19.68], [2.7, 11.74, 28.88], [0.41, 11.09, 27.54], [1.1, 13.36, 26.21], [2.83, 11.78, 23.55], [0.54, 11.04, 22.37], [2.29, 9.41, 21.04], [2.98, 11.67, 19.9], [-4.28, 9.8, 28.88], [-6.58, 9.14, 27.54], [-5.88, 11.41, 26.21], [-4.15, 9.7, 23.49], [-6.42, 9.05, 22.32], [-4.75, 7.42, 20.83], [-4.08, 9.72, 19.73], [-1.29, 12.72, 28.88], [-3.58, 12.06, 27.54], [-2.89, 14.33, 26.21], [-1.18, 12.67, 23.54], [-3.47, 11.98, 22.37], [-1.78, 10.35, 20.91], [-1.1, 12.67, 19.87], [-3.28, 5.9, 28.88], [-0.59, 14.98, 27.54], [-4.89, 7.51, 26.21], [-3.18, 5.9, 23.49], [-0.46, 14.94, 22.36], [1.23, 13.3, 20.97], [-3.07, 5.75, 19.65], [-5.28, 13.69, 28.88], [-7.57, 13.03, 27.54], [-6.88, 15.31, 26.21], [-5.13, 13.66, 23.6], [-7.43, 12.98, 22.43], [-5.78, 11.31, 20.94], [-5.1, 13.64, 20.03], [-2.28, 16.61, 28.88], [-4.58, 15.96, 27.54], [-3.89, 18.23, 26.21], [-2.14, 16.57, 23.58], [-4.44, 15.97, 22.45], [-2.77, 14.3, 21.03], [-2.08, 16.52, 19.82], [3.7, 7.85, 28.88], [1.4, 7.19, 27.54], [2.1, 9.46, 26.21], [3.76, 7.86, 23.56], [1.47, 7.16, 22.36], [-6.78, 15.28, 21.12], [-6.0, 17.46, 19.88], [-8.27, 10.77, 28.88], [4.4, 10.11, 27.54], [0.1, 2.64, 26.21], [-8.09, 10.71, 23.55], [4.57, 10.12, 22.42], [-3.75, 18.22, 20.98], [-8.11, 10.76, 19.73]], "relaxed_positions_A": [[-3.23, 16.28, 6.96], [-4.25, 11.41, 6.96], [-4.38, 18.64, 7.39], [-3.11, 13.77, 7.4], [-5.64, 6.01, 7.81], [-1.85, 10.88, 7.81], [-6.82, 8.3, 7.67], [-0.66, 13.17, 7.67], [-8.14, 9.21, 9.54], [-4.33, 14.08, 9.54], [-4.33, 11.52, 9.62], [-3.15, 16.39, 9.62], [-5.6, 8.62, 10.14], [-1.88, 13.49, 10.14], [-1.75, 10.94, 10.32], [-5.74, 6.07, 10.32], [-3.22, 11.86, 11.93], [-4.27, 16.73, 11.93], [-4.35, 14.16, 12.08], [-8.12, 9.29, 12.08], [-0.64, 11.29, 12.57], [-1.85, 16.16, 12.57], [-1.77, 13.59, 12.71], [-5.7, 8.73, 12.71], [-3.22, 14.56, 14.33], [-9.25, 9.68, 14.32], [-4.37, 16.86, 14.5], [-3.13, 11.99, 14.52], [-0.65, 13.97, 14.98], [-6.85, 9.11, 14.96], [-1.79, 16.29, 15.16], [-0.7, 11.41, 15.13], [-3.22, 17.25, 16.87], [-4.3, 12.38, 16.91], [-4.33, 9.81, 16.91], [-3.15, 14.69, 16.85], [-5.64, 6.92, 17.45], [-1.88, 11.79, 17.34], [-6.72, 9.22, 17.55], [-0.72, 14.16, 17.57], [1.76, 6.54, 6.96], [0.74, 1.67, 6.96], [0.61, 8.9, 7.39], [1.88, 4.03, 7.4], [-5.64, 15.75, 7.81], [-6.84, 10.88, 7.81], [3.16, 8.3, 7.67], [-5.65, 13.17, 7.67], [1.83, 9.21, 9.54], [0.66, 4.34, 9.54], [0.65, 1.78, 9.62], [1.84, 6.65, 9.62], [4.37, 8.62, 10.14], [-6.87, 13.49, 10.14], [-6.73, 10.94, 10.32], [-5.74, 15.81, 10.32], [-8.2, 11.86, 11.93], [0.72, 6.99, 11.93], [0.64, 4.42, 12.08], [1.85, 9.29, 12.08], [-5.63, 11.29, 12.57], [3.13, 6.42, 12.57], [-6.76, 13.59, 12.71], [4.26, 8.72, 12.7], [1.77, 4.8, 14.34], [0.72, 9.67, 14.35], [0.62, 7.11, 14.51], [-8.11, 11.99, 14.5], [-5.62, 13.98, 14.98], [3.13, 9.1, 14.96], [3.16, 6.54, 15.12], [-5.69, 11.42, 15.16], [1.79, 7.47, 16.91], [0.67, 2.6, 16.87], [-9.34, 9.8, 16.83], [1.8, 4.91, 16.9], [-5.62, 16.72, 17.28], [-6.88, 11.74, 17.42], [3.2, 9.29, 17.56], [-5.75, 14.18, 17.62], [-3.23, 6.54, 6.96], [0.74, 11.41, 6.96], [-4.38, 8.9, 7.39], [-3.11, 4.03, 7.4], [-0.65, 6.01, 7.81], [3.14, 10.88, 7.81], [-1.83, 8.3, 7.67], [-0.66, 3.43, 7.67], [-3.16, 9.21, 9.54], [-4.33, 4.34, 9.54], [0.65, 11.52, 9.62], [-3.15, 6.65, 9.62], [-0.62, 8.62, 10.14], [-1.88, 3.75, 10.14], [3.24, 10.94, 10.32], [-0.75, 6.07, 10.32], [1.77, 11.86, 11.93], [-4.27, 6.99, 11.93], [-4.35, 4.42, 12.08], [-3.13, 9.29, 12.08], [-0.64, 1.55, 12.57], [-1.85, 6.42, 12.57], [-1.78, 3.86, 12.71], [-0.72, 8.72, 12.7], [-3.21, 4.82, 14.36], [-4.27, 9.68, 14.35], [-4.36, 7.12, 14.51], [1.86, 11.99, 14.49], [-0.63, 4.24, 14.97], [-1.86, 9.09, 14.94], [-1.78, 6.53, 15.2], [-0.68, 1.67, 15.09], [-3.2, 7.51, 16.88], [0.68, 12.34, 16.9], [0.62, 9.76, 16.9], [-3.18, 4.94, 16.91], [-0.65, 6.86, 17.58], [-1.9, 2.01, 17.23], [-1.82, 9.25, 17.51], [-0.81, 4.28, 17.56], [0.73, 4.91, 28.89], [-1.56, 4.25, 27.55], [-0.87, 6.52, 26.21], [0.82, 4.89, 23.56], [-1.45, 4.31, 22.35], [0.28, 2.63, 21.08], [1.05, 4.85, 19.72], [-0.26, 8.8, 28.89], [-2.56, 8.14, 27.55], [-1.87, 10.41, 26.21], [-0.23, 8.82, 23.55], [-2.44, 8.11, 22.31], [-0.73, 6.55, 20.76], [0.08, 8.92, 19.72], [2.73, 11.72, 28.89], [0.43, 11.07, 27.55], [1.12, 13.34, 26.21], [2.83, 11.8, 23.6], [0.54, 11.07, 22.43], [2.29, 9.41, 21.1], [3.01, 11.66, 19.94], [-4.25, 9.78, 28.89], [-6.55, 9.12, 27.55], [-5.86, 11.39, 26.21], [-4.15, 9.71, 23.55], [-6.4, 9.05, 22.36], [-4.71, 7.43, 20.84], [-4.06, 9.75, 19.76], [-1.26, 12.7, 28.89], [-3.56, 12.04, 27.55], [-2.87, 14.31, 26.21], [-1.19, 12.69, 23.58], [-3.48, 11.98, 22.44], [-1.79, 10.37, 20.98], [-1.06, 12.71, 19.92], [-3.26, 5.88, 28.89], [-0.57, 14.96, 27.55], [-4.86, 7.49, 26.21], [-3.16, 5.91, 23.52], [-0.45, 14.98, 22.41], [1.27, 13.32, 21.01], [-3.02, 5.75, 19.67], [-5.25, 13.67, 28.89], [-7.55, 13.01, 27.55], [-6.86, 15.28, 26.21], [-5.13, 13.66, 23.68], [-7.42, 12.96, 22.5], [-5.78, 11.31, 20.97], [-5.11, 13.66, 20.11], [-2.26, 16.59, 28.89], [-4.56, 15.94, 27.55], [-3.86, 18.21, 26.21], [-2.14, 16.58, 23.62], [-4.44, 15.96, 22.54], [-2.76, 14.3, 21.1], [-2.06, 16.51, 19.87], [3.73, 7.83, 28.89], [1.43, 7.17, 27.55], [2.12, 9.44, 26.21], [3.76, 7.86, 23.63], [1.46, 7.18, 22.43], [-6.8, 15.28, 21.23], [-6.01, 17.41, 19.93], [-8.24, 10.75, 28.89], [4.42, 10.09, 27.55], [0.13, 2.62, 26.21], [-8.1, 10.68, 23.58], [4.56, 10.11, 22.49], [-3.76, 18.18, 21.05], [-8.12, 10.71, 19.76]], "largest_force_eV_per_A": 0.022}, "run_times": ["structure search with the learned potential PET-MAD and D3 (190 atoms): 250 s on 16 vCPUs (AMD EPYC).", "r²SCAN+rVV10 relaxation of a slab in our DFT code, 5 runs (70 to 190 atoms): 103 to 583 s each on 16 vCPUs (AMD EPYC, Intel Xeon).", "r²SCAN+rVV10 single point of a slab in our DFT code, 2 runs (190 atoms): 436 to 457 s each on 60 vCPUs (Intel Xeon).", "r²SCAN+rVV10 single point of a slab in our DFT code, 3 runs (70 to 120 atoms): 102 to 362 s each on 16 vCPUs (Intel Xeon)."]}